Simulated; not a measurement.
{"formula": "Sc2FeRu3", "space_group": "R-3m", "property": "orbital make-up of the electronic states", "method": {"name": "r²SCAN, with Löwdin's projections of the states", "program": "our DFT code", "known_error": "In our tests on 61 crystals, our DFT code and VASP agreed within 0.05 eV on a centre and 1 point on a share nine times in ten, but another choice of orbitals often changes a share by 10 to 60% of itself, and typically moves a centre by 0.1 eV, or by 0.3 for an early metal's d and 0.7 for a metal's p."}, "notes": ["Our DFT code projects the states on free atoms' orbitals, made orthogonal by Löwdin's method, and our own script averages over energy, so counts and shares are approximate.", "A shell's centre is the mean energy of the middle 80% of its filled states, over all its element's atoms, and its marks are the means around their 10% and 90% points. Its count includes its share of the bonds, so a formally empty shell has one too.", "Energies are from the Fermi level, and states are counted down to −12 eV, or −17 for Sc 3d. A shell may have gaps between its marks, so its centre is a mean and needn't be a level. Weight in a distant band can pull a mark far out, and the centre too.", "Densities of states are of both spins, and are converged to about 5%, except beside narrow peaks and in dips. Those at the Fermi level are averaged over about 0.1 eV, so beside a steep edge they take in its tail.", "The rest of the states lies in shells that aren't named, such as most elements' outer s, or in no orbital, as between the atoms. Most metals' empty p shells aren't projected on, so their neighbours' counts and shares take in part of that weight.", "The d shell of Sc is wide enough to take in part of the neighbours' states, so its weight in the filled states and at the Fermi level can be too high.", "The remaining notes are on the crystal's structure and ground state.", "r²SCAN puts the magnetic metals Cr, Fe and Co too low in energy beside many of their compounds, so one that has been made can seem unstable, most of all where that element is among its competing phases.", "r²SCAN can give a metal moments that are too large, or that the real one lacks, and can choose the wrong order."], "structure": {"cell": {"a": 5.208, "c": 12.104}, "sites": [["Sc", "6c", 0, 0, 0.3749], ["Fe", "3a", 0, 0, 0], ["Ru", "9d", 0.5, 0, 0.5]], "relaxed_in": "r²SCAN", "starting_structure": "a calculated one from the Alexandria database"}, "values": {"filled_shells": {"Sc 3d": {"electrons_per_atom": 1.8, "centre_eV": -2.04, "lower_mark_eV": -4.2, "upper_mark_eV": -0.5}, "Fe 3d": {"electrons_per_atom": 6.6, "centre_eV": -3.0, "lower_mark_eV": -4.7, "upper_mark_eV": -0.9}, "Ru 4d": {"electrons_per_atom": 7.4, "centre_eV": -2.73, "lower_mark_eV": -4.6, "upper_mark_eV": -0.7}}, "states_at_the_fermi_level_per_eV_per_atom": 0.69, "mean_states_per_eV_per_atom_in_ranges_from_the_fermi_level": {"−1.5 to 0 eV": 0.97, "−0.3 to 0 eV": 0.69, "0 to 0.3 eV": 0.92, "0 to 1.5 eV": 0.94}, "shares_at_the_fermi_level_percent": {"Ru 4d": 62, "Sc 3d": 16, "Fe 3d": 12, "the rest": 9}, "states_at_the_fermi_level_per_eV_per_atom_of_its_element": {"Sc 3d": 0.33, "Fe 3d": 0.5, "Ru 4d": 0.86}}, "ground_state": {"method": "r²SCAN", "program": "our DFT code", "energy_above_hull_meV_per_atom": 24, "magnetic_order": "ferromagnetic"}, "notes_on_the_results": {"notes": ["Within 1.5 eV of the Fermi level the density of states, per eV and atom and averaged over about 0.1 eV, is highest (1.31) at the upper end of that range. Within 1.5 eV of the Fermi level it is lowest (0.66) at −0.05 eV."]}, "run_times": {"this_property": ["Our DFT code, r²SCAN single point with density of states (6 atoms, 9×9×9 k-mesh, 16×16×16 k-mesh for the density of states, spin-polarised): 31 s on 16 vCPUs (AMD EPYC)."]}}